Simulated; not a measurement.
{"formula": "ErPtSb", "space_group": "F-43m", "property": "relaxed structure and formation energy", "method": {"name": "r²SCAN", "program": "our DFT code", "known_error": "On compounds of trivalent lanthanides with 4f in the core in our tests, it missed measured volumes by 1.5% and five formation enthalpies by 0.1 eV per atom on average. Its competing phases and elements may have used one too. Put on one zero, their energies agreed within 0.13 meV per atom in nine of ten, but about one magnetic run in fifty ended in another state."}, "notes": ["A learned potential took the relaxation's first steps, and DFT finished it. No distortion of lower symmetry was looked for, except any that an order of spins or orbitals brings, so the crystal may be unstable against one.", "The values with spin–orbit coupling rest on a further run, with no atom moved. All the others leave it out. In our tests on six compounds, our DFT code and VASP differed by 0.01 eV per atom on average in the coupling's effect on the formation energy.", "The hull is built from a list of measured and predicted phases of these elements, in the same method. Most of those were relaxed by a learned potential and then loosely by DFT, which in a few left the potential's cell as it was.", "Er is calculated as trivalent, with its 4f electrons held in the core, so their moment and levels are left out. Its PAW file is pslibrary's, regenerated with an added f projector that was set by agreement with VASP.", "With spin–orbit coupling a gap in r²SCAN is usually too narrow, unless the bands are inverted, so it needn't be nearer the real one than the gap without.", "Its values with spin–orbit coupling are our DFT code's without it, plus the changes that VASP finds in r²SCAN, since our DFT code can't add it with our PAW files that hold 4f electrons in the core."], "caution": "Some of these results are doubtful; see the notes after them.", "values": {"formation_energy_eV_per_atom": -1.375, "energy_above_hull_meV_per_atom": 0, "band_gap_eV": 0.34, "gap_is_direct": true, "least_direct_gap_eV": 0.34, "density_g_per_cm3": 11.55, "volume_Å3_per_atom": 23.2, "magnetic_order_without_4f_moments": "none", "formation_energy_with_spin_orbit_eV_per_atom": -1.352, "band_gap_with_spin_orbit_eV": 0.11, "least_direct_gap_with_spin_orbit_eV": 0.11, "dimensions_of_bonding": 3, "is_polar": false, "nearest_neighbours_Å": {"Er–Pt": 2.83, "Pt–Sb": 2.83}, "neighbours": {"Er": "4 Pt at 2.83 Å and 6 Sb at 3.26 Å", "Pt": "4 Er at 2.83 Å and 4 Sb at 2.83 Å", "Sb": "4 Pt at 2.83 Å and 6 Er at 3.26 Å"}, "lowest_mixture_of_other_formulas": [{"formula": "Er3Pt3Sb4", "space_group": "I-43d", "share_of_atoms": 0.714, "formation_energy_eV_per_atom": -1.112, "structure_is_by_analogy": true}, {"formula": "Er3Pt5", "space_group": "Cmcm", "share_of_atoms": 0.191, "formation_energy_eV_per_atom": -1.314, "structure_is_from": "Alexandria"}, {"formula": "ErSb", "space_group": "Fm-3m", "share_of_atoms": 0.095, "formation_energy_eV_per_atom": -1.329, "structure_is_from": "the Materials Project"}], "energy_above_that_mixture_meV_per_atom": -204}, "structure": {"cell": {"a": 6.53}, "sites": [["Er", "4a", 0, 0, 0], ["Pt", "4c", 0.25, 0.25, 0.25], ["Sb", "4b", 0.5, 0.5, 0.5]], "relaxed_in": "r²SCAN", "before_relaxation": {"source": "a calculated one from the Materials Project", "space_group": "F-43m", "cell": {"a": 6.532}, "sites": [["Er", "4a", 0, 0, 0], ["Pt", "4c", 0.25, 0.25, 0.25], ["Sb", "4b", 0.5, 0.5, 0.5]]}}, "notes_on_the_results": {"notes": ["With a gap as narrow as this crystal's, r²SCAN can put the wrong valley lowest, as it does in Ge.", "The formation energy is relative to hcp Er (with weak ferromagnetic 5d moments in r²SCAN; another order or stacking of that metal may lie slightly lower), fcc Pt and rhombohedral Sb.", "Learned potentials relaxed some other structures of this formula and put them higher, and DFT didn't calculate them. The nearest is in space group P6_3mc, and is estimated to lie about 140 meV per atom higher.", "The relaxed crystal is itself among the listed phases, one from the Materials Project, and the Materials Project or the COD lists a sample in its space group.", "Formation energies here have false steps from one lanthanide to the next. The energy above the hull mostly cancels these steps. These calculations overstate the lanthanides' contraction. In our r²SCAN tests against measured cells, insulators' volumes were typically 2% too large with Pr or Nd and 1 to 2% too small with Dy to Tm, against 0.5% too large with Y, La or Lu.", "No moments survive from a start with parallel spins.", "The band gap is direct, at Γ.", "In VASP's r²SCAN, the gap with spin–orbit coupling is 0.11 eV, against 0.32 eV without it. Its band edges weren't searched for again with spin–orbit coupling, so its gap with that may be too wide. Its two gaps alone don't show whether spin–orbit coupling has inverted the bands.", "Without spin–orbit coupling, a narrow gap in r²SCAN of a compound of Sb, Te, Hg or Tl can be too wide as well as too narrow."]}, "run_times": {"relaxation_and_ground_state": ["The learned potential PET-OMat, first guess at the structure, which DFT may not use (3 atoms): 9 s on 4 vCPUs (Intel Xeon).", "Our DFT code, r²SCAN single point, 4 runs (3 atoms): from 5 s (6×6×6 k-mesh, light settings) to 6 s (6×6×6 k-mesh, spin-polarised, light settings) on 4 vCPUs (AMD EPYC), summing to 23 s.", "Our DFT code, r²SCAN relaxation (3 atoms, 7×7×7 k-mesh, 4 steps): 7 s on 4 vCPUs (AMD EPYC).", "Our DFT code, r²SCAN single point with band energies, 3 runs (3 atoms, 7×7×7 k-mesh): from 4 s (bands at 2 k-points) to 8 s (bands at 72 k-points) on 4 vCPUs (AMD EPYC), summing to 17 s."]}}